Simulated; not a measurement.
{"formula": "Rb6Au2I3Cl", "space_group": "C2/m", "property": "relaxed structure and formation energy", "method": {"name": "r²SCAN+rVV10", "program": "our DFT code"}, "notes": ["A learned potential took the relaxation's first steps, and DFT finished it. No distortion of lower symmetry was looked for, except any that an order of spins or orbitals brings, so the crystal may be unstable against one.", "The values with spin–orbit coupling rest on a further run, with no atom moved. All the others leave it out. In our tests on six compounds, our DFT code and VASP differed by 0.01 eV per atom on average in the coupling's effect on the formation energy.", "The hull is built from a list of measured and predicted phases of these elements, in the same method. Most of those were relaxed by a learned potential and then loosely by DFT, which in a few left the potential's cell as it was.", "In our tests the cohesive energies of 22 transition metals missed by 0.4 eV per atom on average, and a compound carries its elements' errors in proportion.", "A label such as Rb1 counts that element's sites, in the structure's order.", "The formation energy is relative to bcc Rb, fcc Au, solid I₂ and Cl₂ molecules.", "Our list of phases has no other structure of this formula, so none was compared.", "In our tests on compounds of Rh, Ir, Pd, Pt or Au with oxygen or a halogen, the gap in r²SCAN+rVV10 was typically 30 to 50% narrower than HSE06's, which may itself be too wide.", "With spin–orbit coupling a gap in r²SCAN+rVV10 is usually too narrow, so it needn't be nearer the real one than the gap without."], "structure": {"cell": {"a": 8.618, "b": 14.917, "c": 8.585, "beta": 109.53}, "sites": [["Rb", "4i", 0.254, 0, 0.2316], ["Rb", "8j", 0.2376, 0.3383, 0.2279], ["Au", "4g", 0, 0.1658, 0], ["I", "2c", 0, 0, 0.5], ["I", "4h", 0, 0.3292, 0.5], ["Cl", "2b", 0, 0.5, 0]], "relaxed_in": "r²SCAN+rVV10", "before_relaxation": {"source": "a calculated one from the Alexandria database", "space_group": "C2/m", "cell": {"a": 8.853, "b": 15.339, "c": 8.876, "beta": 109.46}, "sites": [["Rb", "4i", 0.2568, 0, 0.2346], ["Rb", "8j", 0.2386, 0.339, 0.233], ["Au", "4g", 0, 0.1661, 0], ["I", "2c", 0, 0, 0.5], ["I", "4h", 0, 0.33, 0.5], ["Cl", "2b", 0, 0.5, 0]]}}, "values": {"formation_energy_eV_per_atom": -1.273, "energy_above_hull_meV_per_atom": 49, "cohesive_energy_eV_per_atom": 2.8, "band_gap_eV": 3.54, "gap_is_direct": false, "least_direct_gap_eV": 3.68, "density_g_per_cm3": 4.22, "volume_Å3_per_atom": 43.34, "magnetic_order": "none", "formation_energy_with_spin_orbit_eV_per_atom": -1.243, "band_gap_with_spin_orbit_eV": 3.39, "least_direct_gap_with_spin_orbit_eV": 3.56, "dimensions_of_bonding": 3, "is_polar": false, "nearest_neighbours_Å": {"Rb–Cl": 3.34, "Rb–Au": 3.45, "Rb–I": 3.59}, "neighbours": {"Rb1": "1 Cl at 3.36 Å, 2 Au at 3.46 Å and 3 I (2 at 3.61 and 1 at 3.67 Å) [RbClI₃, with angles of 87, 90, 91 and 178°]", "Rb2": "1 Cl at 3.34 Å, 2 Au at 3.45 and 3.46 Å and 3 I (2 at 3.59 and 1 at 3.64 Å) [RbClI₃, with angles of 86 to 176°]", "Au": "6 Rb (2 at 3.45 and 4 at 3.46 Å) [octahedron, angles 84 to 94°]", "I1": "6 Rb (4 at 3.59 and 2 at 3.67 Å) [IRb₆ octahedron, angles 85 to 95°]", "I2": "6 Rb (2 at 3.59, 2 at 3.61 and 2 at 3.64 Å) [IRb₆ octahedron, angles 84 to 94°]", "Cl": "6 Rb (4 at 3.34 and 2 at 3.36 Å) [ClRb₆ octahedron]"}, "lowest_mixture_of_other_formulas": [{"formula": "RbI", "space_group": "Fm-3m", "share_of_atoms": 0.5, "formation_energy_eV_per_atom": -1.71, "structure_is_from": "the Materials Project"}, {"formula": "RbAu", "space_group": "Cmcm", "share_of_atoms": 0.333, "formation_energy_eV_per_atom": -0.26, "structure_is_from": "Alexandria"}, {"formula": "RbCl", "space_group": "Pm-3m", "share_of_atoms": 0.167, "formation_energy_eV_per_atom": -2.282, "structure_is_from": "the Materials Project"}], "energy_above_that_mixture_meV_per_atom": 49}, "notes_on_the_results": {"notes": ["The RbAu in the mixture lies 20 meV per atom below a measured form, which is in space group Pm-3m (COD 1517938).", "The RbCl in the mixture lies 5 meV per atom below its usual form, which is in space group Fm-3m (COD 9009736).", "No moments survive from a start with parallel spins.", "The band gap is indirect, from Γ to a point near k = (0.62, 0, −0.04). The least direct gap lies at a point near k = (0.38, 0.87, −0.03). Here k is in the reciprocal axes of the conventional cell."], "on_the_method": {"known_error": "On compounds with a large volume per atom in our tests, it missed measured formation enthalpies by 0.06 eV per atom and volumes by 1.7% on average. Its competing phases and elements may have used any of our builds. Put on one zero, their energies agreed within 0.13 meV per atom in nine of ten, but about one magnetic run in fifty ended in another state."}}, "run_times": {"relaxation_and_ground_state": ["The learned potential PET-MAD, first guess at the structure, which DFT may not use (12 atoms): 12 s on 4 vCPUs (AMD EPYC).", "Our DFT code, r²SCAN+rVV10 single point (12 atoms, 3×3×3 k-mesh, spin-polarised): 12 s on 16 vCPUs (Intel Xeon).", "Our DFT code, r²SCAN+rVV10 single point (12 atoms, 18 k-points): 15 s on 4 vCPUs (Intel Xeon).", "Our DFT code, r²SCAN+rVV10 relaxation, 2 runs (12 atoms): 11 s (3×3×3 k-mesh, 6 steps) and 32 s (100 k-points, 2 steps) on 16 vCPUs (Intel Xeon).", "Our DFT code, r²SCAN+rVV10 single point with band energies, 3 runs (12 atoms, 3×3×3 k-mesh): from 5 s (bands at 29 k-points) to 20 s (bands at 76 k-points) on 16 vCPUs, summing to 40 s.", "Our DFT code, r²SCAN+rVV10+SOC single point with band energies, 2 runs (12 atoms, 18 k-points): 22 s (bands at 14 k-points) and 31 s (with a search for the band edges over many further k-points) on 16 vCPUs (Intel Xeon).", "Together these used 41 vCPU-minutes."]}}